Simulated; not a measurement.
{"material": "amorphous TeO₂", "defect": "interstitial Cl", "method": "These results are calculated by density functional theory, in the hybrid HSE06 unless a key names another functional. The film is modelled by 6 periodic cells, with no surface, which were chosen from 8 for a low energy and a wide gap. First the learned potential PET-MAD-S 1.6 quenched them from the melt at about 50 K/ps, with springs to keep hot anions from pairing. r²SCAN then aged each by keeping whichever of over 100 local disturbances lowered it, and r²SCAN+rVV10 relaxed it to zero stress. Plain r²SCAN then relaxed its atoms once more. Each site is a random hollow of a cell. The film only relaxes about the defect, and isn't melted or annealed with it, so an impurity that was there during growth may be bonded otherwise. The search can move the defect by a bond or more, and to another place at each charge. Our plane-wave PAW DFT code relaxed each charge at fixed volume and spin, first in r²SCAN (500 eV) from distorted starts and from the neighbouring charges' structures, and then in HSE06 (450 eV) from the best of those, at Γ. Spin–orbit coupling and zero-point motion are left out. Charged cells have Kumagai and Oba's correction, and vertical levels that of Gake et al., both in our own code, with the film's dielectric constants from perturbation theory in r²SCAN, at Γ in one to three of its cells.", "known_error": "In our tests, mostly on vacancies, H and main-group guests in oxides and nitrides, a site's thermodynamic level in HSE06 moved by 0.05 eV in VASP at the same structures (root mean square), by 0.2 in a cell four times as large, and by 0.2 with 60% more starts, which moved a mean of six sites by 0.1. Most hardly moved, and a few by 1 eV or more. Those starts moved HSE06's vertical levels by 0.4 eV, and formation energies in both HSE06 and r²SCAN by 0.2, apart from two sites in Si₃N₄. Where we compared them, HSE06's gaps of such cells lay from about 1.5 eV under measured ones (SiO₂ and AlN) to about 1 over (Nb₂O₅), so whether a level near an edge is in a real film's gap isn't settled.", "check_against_measurements": "In HSE06, eleven vertical levels in amorphous oxides were 0.9 eV from measured absorption, photoemission and detrapping energies (root mean square), which misses our bar of 0.6, though an absorption also has the attraction that these leave out. The error in a change was 1.2 eV, against 2.1 for predicting none. HSE06's thermodynamic levels in two silicate glasses failed against redox potentials in melts: under 80% of pairs were in order, and changes were worse than predicting none. A melt compensates each charge and these cells don't, and the errors follow the defect's charge, by about 1 eV for each unit.", "definitions": "A level is the Fermi level at which two relaxed charges are equal in energy, whatever barrier lies between them. A vertical level keeps the atoms of its first charge, and has no attraction between electron and hole. Each method's edges are its own highest filled and lowest empty levels of the same cell with nothing added. They can be tail states, and they and the film's own traps can lie on the miscoordinated atoms that a fast quench leaves. U is the level at which a charge gains an electron less that at which it loses one. It is given only at sites where every carrier is on or beside the defect, so its mean needn't be the difference of the mean levels. A carrier counts as spread if under about half of it lies in a sphere of 15 atoms' volume. So small a cell can't hold a shallow, hydrogen-like state. A state with no unpaired electron is spin-restricted. Each method has its own state of each charge, which is the lowest that it found, except that one with a spread carrier has to be 0.7 eV lower to count, and one with a carrier trapped elsewhere 0.5 eV. Charges that weren't tried can be lower, as the film itself can trap further carriers. A bond is any contact within 0.45 Å of the covalent radii's sum that no third atom bridges at over 80°. Formation energies have the Fermi level at the method's own valence edge, and exchange atoms with Cl₂ molecules. They leave out what the glass itself gained, where undoing the defect shows a gain. An atom's spin or share is that in its Voronoi cell.", "charges_tried": ["+1", "0", "−1"], "site": "1 of 6", "place_angstrom": [7.52, 10.16, 3.16], "the_host_cells_atoms_by_number_of_bonds_in_r2scan": {"O": {"1": 5, "2": 60, "3": 3}, "Te": {"3": 7, "4": 22, "5": 5}}, "structure_before_relaxing_made_from_the_r2scan_host": {"lattice_angstrom": [[11.894, 0.206, -0.217], [0.2, 11.79, -0.19], [-0.205, -0.193, 11.288]], "positions_angstrom": {"O1": [2.21, 4.46, 8.85], "O2": [6.53, 3.97, 1.9], "O3": [2.12, 2.69, 11.15], "O4": [11.1, 4.99, 8.81], "O5": [1.44, 1.17, 5.72], "O6": [6.13, 6.05, 4.78], "O7": [7.76, 10.68, 8.8], "O8": [3.47, 2.15, 4.01], "O9": [0.58, 11.64, 7.72], "O10": [4.04, 11.65, 2.13], "O11": [8.65, 6.11, 3.17], "O12": [6.96, 3.27, 10.67], "O13": [4.02, 6.39, 2.99], "O14": [11.91, 0.46, 3.12], "O15": [9.44, 11.64, 6.74], "O16": [11.29, 5.14, 3.7], "O17": [0.77, 2.65, 7.85], "O18": [10.37, 1.85, 8.34], "O19": [0.16, 1.11, 0.31], "O20": [1.53, 3.84, 5.08], "O21": [10.09, 8.66, 6.51], "O22": [5.46, 8.02, -0.39], "O23": [8.98, 9.39, 4.26], "O24": [7.73, 1.47, 8.66], "O25": [0.63, 7.56, 5.93], "O26": [10.71, 2.7, 3.74], "O27": [9.39, 2.39, 10.83], "O28": [6.33, 3.64, 8.11], "O29": [0.35, 8.3, 0.06], "O30": [11.64, 10.17, 4.73], "O31": [12.02, 7.44, 8.4], "O32": [8.0, 5.2, 6.69], "O33": [4.45, 2.4, 1.49], "O34": [3.13, 10.97, 8.52], "O35": [6.31, 9.31, 4.56], "O36": [0.74, 5.66, 11.02], "O37": [1.7, 5.24, 2.71], "O38": [11.4, 3.94, 1.26], "O39": [2.45, 9.65, 5.96], "O40": [6.12, 10.71, 0.48], "O41": [1.03, 10.29, 10.0], "O42": [5.08, 10.09, 6.92], "O43": [4.25, 8.02, 4.93], "O44": [8.81, 5.07, 0.49], "O45": [7.54, 7.85, 6.52], "O46": [4.6, 9.09, 2.47], "O47": [10.01, 6.34, 5.62], "O48": [10.79, 3.91, 6.27], "O49": [5.95, 3.59, 5.44], "O50": [4.11, 0.69, 6.38], "O51": [7.52, 6.53, 9.45], "O52": [8.77, 10.65, 0.3], "O53": [3.41, 1.8, 8.74], "O54": [6.19, 1.81, 3.61], "O55": [4.81, 6.1, 9.04], "O56": [1.64, 10.48, 1.33], "O57": [2.61, 7.63, 10.27], "O58": [3.59, 5.32, 0.14], "O59": [3.02, 0.16, 11.17], "O60": [1.59, 7.94, 3.24], "O61": [7.55, 11.6, 4.53], "O62": [8.55, 2.24, 5.02], "O63": [9.66, 8.86, 9.7], "O64": [9.25, 0.77, 2.26], "O65": [7.17, 1.32, 0.73], "O66": [2.77, 7.43, 7.61], "O67": [7.71, 7.5, 0.85], "O68": [11.44, 9.77, 2.12], "Te69": [6.1, 5.13, 6.54], "Te70": [9.26, 6.58, 1.53], "Te71": [10.16, 0.87, 3.9], "Te72": [7.91, 9.32, 10.11], "Te73": [1.35, 8.66, 7.29], "Te74": [10.76, 8.46, 4.71], "Te75": [4.12, 7.83, 9.1], "Te76": [2.84, 1.34, 1.45], "Te77": [12.37, 4.76, 7.45], "Te78": [7.64, 11.56, 1.57], "Te79": [4.21, 9.98, 5.25], "Te80": [1.49, 0.18, 9.62], "Te81": [2.44, 6.72, 0.54], "Te82": [5.63, 7.49, 3.6], "Te83": [6.3, 6.21, 10.78], "Te84": [2.8, 2.44, 5.76], "Te85": [0.64, 3.61, 3.24], "Te86": [5.13, 3.34, 3.06], "Te87": [1.01, 10.26, 3.34], "Te88": [6.88, 1.57, 5.43], "Te89": [11.19, 6.9, 9.94], "Te90": [11.53, 1.53, 6.77], "Te91": [3.37, 3.54, 10.01], "Te92": [9.76, 4.54, 4.77], "Te93": [4.47, 0.24, 8.17], "Te94": [7.79, 9.93, 5.64], "Te95": [7.96, 3.34, 9.02], "Te96": [9.04, 7.0, 7.18], "Te97": [11.92, 10.37, 0.14], "Te98": [2.41, 6.52, 4.06], "Te99": [9.42, 11.98, 8.54], "Te100": [8.15, 3.11, 1.05], "Te101": [4.36, 10.14, 0.96], "Te102": [11.28, 2.83, 10.88], "Cl103": [7.52, 10.16, 3.16]}}, "gap_in_hse06_ev": 4.0, "gap_in_r2scan_ev": 3.18, "levels": [{"charges": "+1/0", "above_valence_edge_in_hse06_ev": 2.55, "below_conduction_edge_in_hse06_ev": 1.45, "above_valence_edge_in_r2scan_ev": 1.89, "notes_on_hse06": ["Here a carrier lies mainly on the film's atoms beyond the defect's first neighbours at charge +1, in a trap that the film has anyway or that the defect made."]}, {"charges": "0/−1", "above_valence_edge_in_hse06_ev": 0.53, "below_conduction_edge_in_hse06_ev": 3.47, "above_valence_edge_in_r2scan_ev": 0.14}, {"charges": "+1/−1", "above_valence_edge_in_hse06_ev": 1.54, "below_conduction_edge_in_hse06_ev": 2.46, "above_valence_edge_in_r2scan_ev": 1.01, "notes_on_hse06": ["Here a carrier lies mainly on the film's atoms beyond the defect's first neighbours at charge +1, in a trap that the film has anyway or that the defect made."]}], "vertical_levels": [{"from_charge": "0", "to_charge": "−1", "above_valence_edge_in_hse06_ev": 1.82, "below_conduction_edge_in_hse06_ev": 2.19}], "states_in_hse06": [{"charge": "+1", "unpaired_electrons": 0, "carriers": "some trapped elsewhere in the film", "lowest_of_the_charges_tried_at_fermi_levels": "below 1.54 eV", "formation_energy_in_hse06_ev": -1.06, "formation_energy_in_r2scan_ev": -0.73, "correction_included_in_hse06_ev": 0.14, "bonds_of_the_added_Cl": "Te at 2.58, Te at 2.76 Å", "trapped_pairs": [{"what": "two holes, on a Te that five or six short bonds show to be hexavalent", "mainly_on": [{"atom": "Te100", "from_the_added_atom_angstrom": 5.9, "bonds": "O at 1.87, O at 1.87, O at 1.90, O at 1.91, O at 1.93, O at 1.99 Å"}]}], "other_minima": [{"uncorrected_energy_over_this_in_hse06_ev": 0.78, "unpaired_electrons": 0, "carriers": "on or beside the defect"}], "unpaired_electrons_tried_in_either_method": [0, 2], "starts": {"HSE06": 2, "r²SCAN": 27}, "largest_force_ev_per_angstrom": 0.021, "relaxed_positions_of_atoms_that_moved_over_0.15_angstrom": {"O2": [6.76, 3.27, 2.01], "O3": [2.04, 2.57, 11.09], "O4": [11.27, 4.98, 8.96], "O6": [6.44, 6.13, 4.87], "O7": [7.55, 10.81, 8.2], "O8": [3.34, 2.4, 3.96], "O11": [8.88, 6.27, 3.23], "O12": [7.15, 3.36, 10.7], "O13": [4.14, 6.32, 3.16], "O14": [11.71, 0.61, 3.07], "O15": [9.29, 11.94, 6.45], "O16": [11.31, 5.31, 3.8], "O20": [1.53, 3.94, 5.28], "O21": [10.26, 8.89, 6.52], "O22": [5.61, 7.71, -0.39], "O23": [9.13, 9.46, 4.21], "O24": [7.68, 1.78, 8.42], "O26": [10.71, 2.89, 3.93], "O27": [9.43, 2.14, 11.0], "O28": [6.12, 3.83, 8.3], "O32": [7.87, 4.96, 6.85], "O33": [4.33, 2.3, 1.45], "O35": [6.42, 9.22, 4.67], "O36": [0.86, 5.6, 11.12], "O37": [1.74, 5.31, 2.86], "O38": [11.72, 3.86, 1.24], "O40": [5.91, 10.62, 0.35], "O43": [4.37, 7.98, 5.01], "O44": [9.11, 4.12, 1.59], "O45": [7.71, 8.09, 7.39], "O47": [9.7, 6.72, 5.56], "O48": [10.75, 4.36, 6.38], "O51": [7.58, 5.79, 9.72], "O52": [8.5, 10.76, -0.6], "O54": [5.81, 1.54, 3.74], "O55": [4.91, 6.29, 8.76], "O57": [2.72, 7.47, 10.38], "O58": [3.63, 5.18, 0.29], "O59": [2.9, 0.08, 11.14], "O60": [1.8, 8.04, 3.31], "O61": [7.53, 11.6, 4.36], "O62": [8.33, 2.37, 4.67], "O63": [9.46, 8.78, 9.1], "O64": [9.04, 1.39, 2.11], "O65": [7.13, 1.14, 0.39], "O66": [2.84, 7.62, 7.71], "O67": [7.07, 6.03, 1.13], "Te70": [8.93, 6.07, 1.42], "Te71": [9.91, 1.21, 3.81], "Te72": [7.64, 9.29, 9.24], "Te75": [4.15, 7.91, 9.22], "Te76": [2.67, 1.31, 1.36], "Te78": [7.6, 11.19, 0.98], "Te81": [2.56, 6.61, 0.68], "Te82": [5.74, 7.43, 3.67], "Te83": [5.92, 5.71, 10.65], "Te85": [0.64, 3.74, 3.43], "Te86": [5.07, 3.13, 3.01], "Te87": [0.91, 10.52, 3.39], "Te89": [11.34, 6.76, 10.05], "Te91": [3.37, 3.33, 9.95], "Te92": [9.67, 4.93, 4.83], "Te94": [7.93, 10.12, 5.48], "Te95": [7.9, 3.77, 8.88], "Te96": [9.45, 7.42, 7.49], "Te98": [2.49, 6.6, 4.17], "Te99": [9.22, 12.23, 8.29], "Te100": [8.14, 2.68, 0.9], "Te101": [4.16, 10.09, 1.08], "Cl103": [8.61, 8.63, 1.26]}}, {"charge": "0", "unpaired_electrons": 1, "carriers": "on or beside the defect", "formation_energy_in_hse06_ev": 1.49, "formation_energy_in_r2scan_ev": 1.16, "bonds_of_the_added_Cl": "Te at 2.78, Te at 2.82, Te at 2.82 Å", "atoms_with_most_spin": [{"atom": "Te72", "spin": 0.26, "from_the_added_atom_angstrom": 2.8, "bonds": "O at 1.83, O at 1.86, O at 1.97, O at 2.13, Cl at 2.78 Å"}, {"atom": "O51", "spin": 0.21, "from_the_added_atom_angstrom": 3.7, "bonds": "Te at 1.91, Te at 2.13 Å"}, {"atom": "Cl103", "spin": 0.15}, {"atom": "O52", "spin": 0.12, "from_the_added_atom_angstrom": 2.8, "bonds": "Te at 1.92, Te at 1.97 Å"}], "unpaired_electrons_tried_in_either_method": [1], "starts": {"HSE06": 2, "r²SCAN": 28}, "largest_force_ev_per_angstrom": 0.017, "relaxed_positions_of_atoms_that_moved_over_0.15_angstrom": {"O2": [6.41, 4.0, 1.68], "O6": [6.22, 6.27, 4.92], "O7": [7.8, 10.24, 8.77], "O11": [8.74, 5.4, 2.95], "O12": [6.87, 3.12, 10.49], "O15": [9.42, 11.47, 6.69], "O18": [10.27, 1.72, 8.28], "O21": [10.26, 8.61, 6.59], "O22": [5.31, 7.88, -0.28], "O23": [9.0, 9.51, 4.51], "O24": [7.66, 1.22, 8.6], "O27": [9.31, 2.2, 10.81], "O28": [6.28, 3.41, 7.91], "O29": [0.54, 8.29, 0.12], "O32": [7.81, 5.35, 6.98], "O36": [0.91, 5.66, 11.07], "O44": [8.84, 4.92, 0.1], "O45": [7.63, 8.05, 6.58], "O47": [9.75, 6.41, 5.46], "O48": [10.81, 4.06, 6.35], "O49": [6.18, 3.71, 5.18], "O51": [7.63, 7.33, 9.78], "O52": [8.71, 11.21, -0.02], "O55": [5.1, 6.56, 8.71], "O57": [2.65, 7.49, 10.12], "O58": [3.77, 5.31, 0.03], "O63": [9.89, 8.94, 10.01], "O64": [9.2, 0.92, 2.27], "O65": [6.96, 1.42, 0.78], "O66": [2.89, 7.68, 7.58], "O67": [7.25, 6.75, 1.09], "Te70": [9.09, 6.28, 1.38], "Te72": [8.14, 9.32, 10.35], "Te75": [4.11, 8.08, 9.07], "Te81": [2.64, 6.72, 0.47], "Te83": [6.25, 6.27, 10.59], "Te86": [5.13, 3.37, 2.91], "Te88": [6.82, 1.62, 5.3], "Te89": [11.37, 6.9, 10.0], "Te94": [7.7, 10.04, 5.75], "Te95": [7.85, 3.12, 8.87], "Te100": [8.05, 3.08, 0.89], "Cl103": [8.66, 9.04, 1.78]}}, {"charge": "−1", "unpaired_electrons": 0, "lowest_of_the_charges_tried_at_fermi_levels": "above 1.54 eV", "formation_energy_in_hse06_ev": 2.03, "formation_energy_in_r2scan_ev": 1.3, "correction_included_in_hse06_ev": -0.09, "bonds_of_the_added_Cl": "Te at 2.60 Å", "unpaired_electrons_tried_in_either_method": [0], "starts": {"HSE06": 1, "r²SCAN": 17}, "largest_force_ev_per_angstrom": 0.047, "relaxed_positions_of_atoms_that_moved_over_0.15_angstrom": {"O6": [6.54, 6.32, 4.81], "O11": [8.8, 5.48, 2.88], "O13": [4.14, 6.37, 3.1], "O15": [9.19, 11.63, 6.76], "O22": [5.6, 7.81, -0.63], "O23": [9.2, 10.1, 4.54], "O24": [7.62, 1.57, 8.56], "O25": [0.51, 7.66, 5.91], "O27": [9.4, 2.07, 10.93], "O28": [6.25, 3.67, 7.94], "O30": [11.81, 10.29, 4.79], "O38": [11.49, 3.82, 1.27], "O44": [9.08, 4.73, 0.24], "O45": [7.47, 7.74, 7.1], "O47": [9.68, 6.53, 5.32], "O48": [10.79, 4.21, 6.28], "O49": [5.98, 3.85, 5.26], "O51": [7.36, 5.65, 9.41], "O52": [8.78, 10.79, 0.14], "O55": [4.67, 6.01, 8.86], "O60": [1.77, 8.03, 3.26], "O61": [7.12, 11.68, 4.89], "O67": [7.46, 6.77, 0.7], "O68": [11.57, 9.78, 2.19], "Te69": [6.19, 5.31, 6.46], "Te70": [9.21, 6.32, 1.29], "Te74": [10.71, 8.73, 4.72], "Te82": [5.79, 7.62, 3.62], "Te83": [6.0, 5.81, 10.69], "Te88": [6.8, 1.83, 5.44], "Te92": [9.73, 4.67, 4.67], "Te94": [7.89, 10.24, 5.87], "Te95": [7.82, 3.6, 8.95], "Te99": [9.23, 12.13, 8.58], "Cl103": [8.61, 8.63, 2.31]}}]}